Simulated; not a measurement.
{"formula": "Fe3Co", "space_group": "I4/mmm", "property": "magnetocrystalline anisotropy and orbital moments", "method": {"name": "r²SCAN with spin–orbit coupling, in the projected form, by second variation, summed by tetrahedra, without the spins' canting", "program": "dft", "known_error": "On 20 ferromagnetic metals in our tests, given their measured structures and orders, it had the measured easy direction for 16 and the anisotropy constant within a factor of two for 10, but another order can reverse its sign. r²SCAN has no unique form for spins that can tilt. On 60 random magnets with small cells, in the DFT code but with smearing, older PAW data and coarser k-meshes, the spin–orbit part in its multicollinear form, which we trust less, differed from the projected form's by a median of 21%, and had the other sign for 6."}, "notes": ["The anisotropy field is 2K/M, the magnetic hardness is √(K/μ₀M²), and the bound on the energy product is for a coercivity as large as that field.", "The anisotropy is for 0 K, and includes the dipolar energy. We haven't tested the orbital moments against measurements.", "An element's sites are numbered as they come in the structure.", "The remaining notes are on the crystal's structure and ground state.", "r²SCAN puts the magnetic metals Cr, Fe and Co too low in energy beside many of their compounds, so one that has been made can seem unstable, most of all where that element is among its competing phases.", "r²SCAN can give a metal moments that are too large, or that the real one lacks, and can choose the wrong order."], "caution": "The crystal's structure or ground state is in some doubt; see the notes after the results.", "values": {"anisotropy_constant_MJ_per_m3": 0.15, "anisotropy_energy_meV_per_magnetic_atom": 0.011, "easy_axis": "c", "direction_is_clear_of_the_k_point_error": true, "anisotropy_field_T": 0.15, "magnetic_hardness_parameter": 0.18, "bound_on_the_energy_product_kJ_per_m3": 286, "spin_magnetisation_T": 2.48, "orbital_moments_μB": {"spins along c": {"Fe1": 0.05, "Fe2": 0.05, "Fe3": 0.052, "Co": 0.074}, "spins along a": {"Fe1": 0.05, "Fe2": 0.049, "Fe3": 0.052, "Co": 0.072}}}, "measured": ["Measured on Fe3Co (phase not stated): saturation magnetisation 2.504 T (298 K)."], "structure": {"cell": {"a": 4.018, "c": 11.35}, "sites": [["Fe", "4c", 0, 0.5, 0], ["Fe", "4d", 0, 0.5, 0.25], ["Fe", "4e", 0, 0, 0.1237], ["Co", "4e", 0, 0, 0.3742]], "relaxed_in": "r²SCAN", "starting_structure": "a calculated one from the Alexandria database"}, "ground_state": {"method": "r²SCAN", "program": "dft", "energy_above_hull_meV_per_atom": 11, "magnetic_order": "ferromagnetic"}, "notes_on_the_results": {"notes": ["Spin–orbit coupling is added to the collinear state by second variation. In r²SCAN the spin moments within atomic spheres are Fe1 2.86, Fe2 2.89, Fe3 2.64, Co 1.95 μB. The magnetic atoms are taken to be those of Fe1, Fe2, Fe3 and Co.", "The easy axis is c. Spins at right angles to it, along a, cost 0.0109 meV per magnetic atom more, so K = 0.152 MJ/m³, to within about 0.017 from the k-points and how they are summed.", "In meV per magnetic atom, the energy along a less that along c is made of +0.0102 from spin–orbit coupling in second variation with smearing, +0.0003 from removing the smearing and +0.0004 from the dipolar fields between the atoms (without a sample's shape). Half the change in each element's spin–orbit energy is Fe +0.0042, Co +0.0062. That splits what two elements cause together equally between them, and would add up to the first part if second order were exact.", "Orbital moments are means over a site's atoms, projected on orthogonalised (Löwdin) atomic orbitals, in second variation, and positive where parallel to the atom's spin.", "The dipolar part is summed over the spin density of the run without spin–orbit coupling. It leaves out each atom's field on itself, taking an atom to be all the points that lie nearest to it.", "In its projected form, r²SCAN sees the spin density only along the direction that is being tested, so a tilt of the spins away from that direction has no exchange field. Symmetry lets the spins cant when they lie along some of these directions. The projected form leaves out the energy of that canting, which can exceed the whole anisotropy, and reverse its sign.", "The finest k-mesh has 4,096 points. The directions' energies are summed on it by tetrahedra, which have no smearing but converge more slowly with the k-mesh. The density, the spin and orbital moments and the elements' shares have a Gaussian smearing of 0.1 eV. The PAW data and the cutoff, of 561 eV, are the defaults of the DFT code.", "The remaining notes are on the crystal's structure and ground state.", "Another structure of this formula, one from the Materials Project in space group P4/mmm, lies 6 meV per atom below the crystal."]}, "run_times": {"this_property": ["r²SCAN single point (8 atoms, 512 k-points, spin-polarised): 15 s on 4 vCPUs (Intel Xeon).", "NumPy and SciPy, dipolar sum over the spin density: 3 s on 4 vCPUs (Intel Xeon).", "r²SCAN single point with force-theorem magnetic anisotropy, continued from the converged state, 2 runs (8 atoms, 512 k-points, spin-polarised): 66 s and 3.1 min (4,096-point k-mesh for the non-self-consistent bands) on 4 vCPUs (Intel Xeon).", "Together these used 18 vCPU-minutes."]}}